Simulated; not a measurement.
{"formula": "Tl2Ba2S3", "space_group": "C2/m", "property": "spin–orbit splittings at the band edges", "method": {"name": "r²SCAN with spin–orbit coupling", "program": "dft", "known_error": "In our tests on 11 semiconductors with no atom heavier than tellurium, r²SCAN's split-off energies were typically 5% under the measured ones (in Carrier and Wei, arXiv:cond-mat/0403409), while its gaps are usually too narrow, and its spin splittings have had only one test against measurement (Sakano et al., arXiv:1205.3005)."}, "notes": ["The bands, and so the gap, were made self-consistent with spin–orbit coupling, with no atom moved.", "The crystal has an inversion, which with time reversal keeps every level twofold, so no band's spins are split.", "Coordinates of k are in the reciprocal axes of the conventional cell.", "The remaining notes are on the crystal's structure and ground state.", "The gap in r²SCAN+rVV10 is typically 20 to 30% too narrow, by our tests."], "values": {"r²SCAN_gap_without_the_coupling_eV": 1.63, "r²SCAN_gap_with_the_coupling_eV": 1.53, "valence_top_at": "Γ", "conduction_bottom_at": "zone-boundary point k = (1, 0, 0)", "valence_spin_splitting_meV": 0, "valence_spin_splitting_coefficient_α_eV_Å": 0, "conduction_spin_splitting_meV": 0, "conduction_spin_splitting_coefficient_α_eV_Å": 0}, "structure": {"cell": {"a": 15.033, "b": 4.463, "c": 6.356, "beta": 94.03}, "sites": [["Tl", "4i", 0.0997, 0, 0.6339], ["Ba", "4i", 0.3579, 0, 0.8096], ["S", "2a", 0, 0, 0], ["S", "4i", 0.2878, 0, 0.2547]], "relaxed_in": "r²SCAN+rVV10", "starting_structure": "a calculated one from the Alexandria database"}, "ground_state": {"method": "r²SCAN+rVV10", "program": "dft", "energy_above_hull_meV_per_atom": 75, "magnetic_order": "none"}, "notes_on_the_results": {"notes": ["Without the coupling, neither edge is a threefold level that lies clear of the other bands, so no split-off energy is given."]}, "run_times": {"this_property": ["r²SCAN single point, 2 runs (7 atoms): 5 s (50 k-points) and 8 s (200 k-points) on 4 vCPUs (AMD EPYC).", "r²SCAN single point with band energies, 2 runs (7 atoms, 50 k-points): 5 s (bands at 10 k-points) and 10 s (bands at 88 k-points) on 4 vCPUs (AMD EPYC).", "r²SCAN+SOC single point with band energies (7 atoms, 50 k-points, with a search for the band edges over many further k-points): 17 s on 16 vCPUs (Intel Xeon).", "Together these used 6.4 vCPU-minutes."]}}